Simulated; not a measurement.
{"formula": "SnWO4", "space_group": "Pnna", "property": "core-level shift in X-ray photoemission", "of": {"line": "Sn 3d", "reference": "white tin, in space group 141"}, "method": {"name": "r²SCAN without spin–orbit coupling, with a core electron taken out of one atom in a supercell of 96 atoms, and the valence electrons relaxed (ΔSCF). Our own script subtracts the reference crystal's result", "program": "VASP 6.6.1, with our DFT code and pydefect 0.10.1 for a charged supercell's images", "known_error": "In our tests on 16 lines of oxides with a gap, 11 shifts were 0.4 to 1.5 eV above the measured ones, by 1.1 on average, and the others, which were Ti's and those of the narrow-gap Bi₂O₂Se, were up to 0.8 below them."}, "notes": ["The hole leaves the supercell charged. The screening part includes a correction of +0.29 eV for its periodic images, with the electrons' permittivity of 5.9 to 7.2 that our DFT code gives in r²SCAN.", "Counted from the valence band's top, as the known error's measurements of such crystals are too, a shift tells as much of that top as of the atom's charge. Counted from the Fermi level, as most spectra are, the line would lie higher by up to that top's real distance from the conduction band. The top is r²SCAN's, whose error differs between kinds of state, so a small shift between two crystals with unlike tops may be the functional's.", "A positive shift is a higher binding energy than the reference's. The initial-state part is from the level's depth in the ground state, and the screening part is positive where the hole is screened less well than in the reference. Satellites, vibrations and surfaces are left out.", "The level's depth is from the crystal's own cell, and the screening part from two runs of the supercell with the same settings, with the hole and without. There the hole's atom is a species of its own, and the others may have softer PAW files.", "The reference was calculated at its measured structure.", "The remaining notes are on the crystal's structure and ground state.", "The gap in r²SCAN is typically 20 to 30% too narrow, by our tests."], "structure": {"cell": {"a": 5.629, "b": 11.713, "c": 5.018}, "sites": [["Sn", "4c", 0.25, 0, 0.2132], ["W", "4d", 0.6616, 0.25, 0.25], ["O", "8e", 0.0965, 0.1049, 0.8988], ["O", "8e", 0.1311, 0.7036, 0.999]], "relaxed_in": "r²SCAN", "starting_structure": "a measured one from the Crystallography Open Database"}, "values": {"binding_energy_from_the_valence_band_top_eV": 485.09, "binding_energy_shift_eV": 0.19, "initial_state_part_eV": -1.39, "screening_part_eV": 1.58, "counted_from": "the valence band's top", "reference_counted_from": "the Fermi level"}, "ground_state": {"method": "r²SCAN", "program": "our DFT code", "energy_above_hull_meV_per_atom": 2, "magnetic_order": "none"}, "run_times": {"this_property": ["Our DFT code, r²SCAN DFPT permittivity and Born charges with their ground state (24 atoms, 60 k-points, further k-points of its own for the field's response): 4.4 min on 16 vCPUs (AMD EPYC).", "pydefect, image-charge correction: 2 s on 4 vCPUs (AMD EPYC).", "Its runs, timed or not, include those on its reference."]}}